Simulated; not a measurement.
{"series": "A molecule breaks one of a surface atom's bonds (the etchant: HF; the proton's relay: HF; the atom's end groups: H; the atom's bonds to the solid: 3; the kind of bond: one to the solid)", "what_changes": "the surface and its site, and where an atom has unlike bonds the one that breaks", "about": "These values are gathered from the members' own records, and the series may have further members that aren't given here. A pair of members is compared in the methods that have both. The methods disagree on it if two put it in opposite orders, each by more than any stated margin, and it's otherwise too close to tell if one is within that margin. Signs are counted likewise. A percentage is null where the mean size is within the margin. Agreement between methods doesn't show that they're right.", "quantities": [{"quantity": "the barrier from the lowest earlier minimum on the surface to the saddle, in eV", "methods_and_checks": ["Plane-wave PAW DFT on slabs in VASP 6.6.1, with no zero-point terms. A learned potential proposed the structures, r²SCAN+rVV10 converged them, and any other method is a single point on those. Where 17 saddles from the same search were set against experiments, mostly for small molecules on silicon and metals, r²SCAN+rVV10's energy from the gas was off by 0.38 eV on average (70% of their mean size), and too low in 16. Against seven measured activation energies of eliminations from silanes, halodisilanes and germanes in the gas, r²SCAN+rVV10 with zero-point terms was off by 0.18 eV on average (8%), and missed our mark on the changes between like reactions (0.28 eV off, or about 100% of their mean size). On those molecules ωB97M-V (7%) and CCSD(T) (5%) met our marks. The highest step of one atom's removal didn't predict the measured activation energies of eight whole etches of Si and SiO₂, and missed our mark. Three of those, all by halogens or their atoms, had a stage for which no path to a stable product was found, and the other five were off by 0.8 eV on average (about 80%). These checks, and any counts of repeated searches, are from calculations in our DFT code, another code. The quickest 26 of 28 steps that were searched afresh in both codes had the same sort of outcome, though in one a search found only a part of the path. Their r²SCAN+rVV10 barriers and other energies differed by a mean 0.018 eV (under 2%), and by at most 0.05 eV but for two reaction energies (0.13 and 0.28 eV), whose searches probably found different products. The other 2 weren't compared. RPBE has no dispersion term, so can put a state that dispersion binds, as it does a large adsorbed molecule, far too high. The methods' agreement is therefore also counted without it. A value “on a cluster” is a hybrid's on the slab, corrected to the named method on a cluster that is cut from it, and so isn't independent of that hybrid's."], "members": [{"member": "α-cristobalite SiO₂(101) with 4.9 Si–H per nm²; site 1; (*O)₃SiH; bond to *O (a back bond)", "r²SCAN+rVV10": 0.85, "CCSD(T) on a cluster": 1.09, "HSE06-D3(BJ)": 0.96, "rev-vdW-DF2": 0.81, "RPBE": 1.02, "ωB97M-V on a cluster": 0.95}, {"member": "β-Si₃N₄(0001) with 6.0 Si–H and 6.0 NH per nm²; site 1; (*N)₂(*NH)SiH; bond to *N (a back bond)", "note": "Its own record lists a doubt.", "r²SCAN+rVV10": 0.83, "CCSD(T) on a cluster": 0.9, "HSE06-D3(BJ)": 0.9, "rev-vdW-DF2": 0.83, "RPBE": 0.96, "ωB97M-V on a cluster": 0.85}, {"member": "β-Si₃N₄(0001) with 6.0 Si–H and 6.0 NH per nm²; site 1; (*N)₂(*NH)SiH; bond to *NH (a back bond)", "note": "Its own record lists a doubt. The bond may stay as a dative one, so this is an addition across it.", "r²SCAN+rVV10": 0.57, "CCSD(T) on a cluster": 0.68, "HSE06-D3(BJ)": 0.66, "rev-vdW-DF2": 0.55, "RPBE": 0.8, "ωB97M-V on a cluster": 0.57}], "agreement": {"margin": 0.03, "all methods but CCSD(T) on a cluster and RPBE and ωB97M-V on a cluster": {"on_each_member's_sign": {"agree": 3, "disagree": 0}, "on_each_pair's_order": {"agree": 2, "disagree": 0, "too_close_to_tell": 1}}, "all methods": {"on_each_member's_sign": {"agree": 3, "disagree": 0}, "on_each_pair's_order": {"agree": 2, "disagree": 0, "too_close_to_tell": 1}}, "HSE06-D3(BJ) against r²SCAN+rVV10": {"on_each_member's_sign": {"agree": 3, "disagree": 0}, "on_each_pair's_order": {"agree": 2, "disagree": 0, "too_close_to_tell": 1}, "mean_difference": 0.09, "mean_absolute_difference_as_percent_of_the_mean_size": 12.0, "mean_absolute_difference_in_changes_between_members_as_percent_of_their_mean_size": 14.3}, "rev-vdW-DF2 against r²SCAN+rVV10": {"on_each_member's_sign": {"agree": 3, "disagree": 0}, "on_each_pair's_order": {"agree": 2, "disagree": 0, "too_close_to_tell": 1}, "mean_difference": -0.02, "mean_absolute_difference_as_percent_of_the_mean_size": 2.7, "mean_absolute_difference_in_changes_between_members_as_percent_of_their_mean_size": 14.3}, "CCSD(T) on a cluster against r²SCAN+rVV10": {"on_each_member's_sign": {"agree": 3, "disagree": 0}, "on_each_pair's_order": {"agree": 2, "disagree": 0, "too_close_to_tell": 1}, "mean_difference": 0.14, "mean_absolute_difference_as_percent_of_the_mean_size": 18.7, "mean_absolute_difference_in_changes_between_members_as_percent_of_their_mean_size": 60.7}, "RPBE against r²SCAN+rVV10": {"on_each_member's_sign": {"agree": 3, "disagree": 0}, "on_each_pair's_order": {"agree": 2, "disagree": 0, "too_close_to_tell": 1}, "mean_difference": 0.177, "mean_absolute_difference_as_percent_of_the_mean_size": 23.6, "mean_absolute_difference_in_changes_between_members_as_percent_of_their_mean_size": 35.7}, "ωB97M-V on a cluster against r²SCAN+rVV10": {"on_each_member's_sign": {"agree": 3, "disagree": 0}, "on_each_pair's_order": {"agree": 2, "disagree": 0, "too_close_to_tell": 1}, "mean_difference": 0.04, "mean_absolute_difference_as_percent_of_the_mean_size": 5.3, "mean_absolute_difference_in_changes_between_members_as_percent_of_their_mean_size": 35.7}}}, {"quantity": "the largest rise on the whole way from the reactants to the products, any desorption included, in eV", "methods_and_checks": ["Plane-wave PAW DFT on slabs in VASP 6.6.1, with no zero-point terms. A learned potential proposed the structures, r²SCAN+rVV10 converged them, and any other method is a single point on those. Where 17 saddles from the same search were set against experiments, mostly for small molecules on silicon and metals, r²SCAN+rVV10's energy from the gas was off by 0.38 eV on average (70% of their mean size), and too low in 16. Against seven measured activation energies of eliminations from silanes, halodisilanes and germanes in the gas, r²SCAN+rVV10 with zero-point terms was off by 0.18 eV on average (8%), and missed our mark on the changes between like reactions (0.28 eV off, or about 100% of their mean size). On those molecules ωB97M-V (7%) and CCSD(T) (5%) met our marks. The highest step of one atom's removal didn't predict the measured activation energies of eight whole etches of Si and SiO₂, and missed our mark. Three of those, all by halogens or their atoms, had a stage for which no path to a stable product was found, and the other five were off by 0.8 eV on average (about 80%). These checks, and any counts of repeated searches, are from calculations in our DFT code, another code. The quickest 26 of 28 steps that were searched afresh in both codes had the same sort of outcome, though in one a search found only a part of the path. Their r²SCAN+rVV10 barriers and other energies differed by a mean 0.018 eV (under 2%), and by at most 0.05 eV but for two reaction energies (0.13 and 0.28 eV), whose searches probably found different products. The other 2 weren't compared. RPBE has no dispersion term, so can put a state that dispersion binds, as it does a large adsorbed molecule, far too high. The methods' agreement is therefore also counted without it. A value “on a cluster” is a hybrid's on the slab, corrected to the named method on a cluster that is cut from it, and so isn't independent of that hybrid's."], "members": [{"member": "α-cristobalite SiO₂(101) with 4.9 Si–H per nm²; site 1; (*O)₃SiH; bond to *O (a back bond)", "r²SCAN+rVV10": 0.85, "CCSD(T) on a cluster": 1.09, "HSE06-D3(BJ)": 0.96, "rev-vdW-DF2": 0.85, "RPBE": 1.02, "ωB97M-V on a cluster": 0.95}, {"member": "β-Si₃N₄(0001) with 6.0 Si–H and 6.0 NH per nm²; site 1; (*N)₂(*NH)SiH; bond to *N (a back bond)", "note": "Its own record lists a doubt. It includes the relay's own desorption. In r²SCAN+rVV10 its surface after the step lies 0.43 eV above the lowest product found, so a better way to the gas may need up to that much less.", "r²SCAN+rVV10": 0.96, "CCSD(T) on a cluster": 0.9, "HSE06-D3(BJ)": 1.0, "rev-vdW-DF2": 1.06, "RPBE": 1.1, "ωB97M-V on a cluster": 0.9}, {"member": "β-Si₃N₄(0001) with 6.0 Si–H and 6.0 NH per nm²; site 1; (*N)₂(*NH)SiH; bond to *NH (a back bond)", "note": "Its own record lists a doubt. The bond may stay as a dative one, so this is an addition across it. It includes the relay's own desorption.", "r²SCAN+rVV10": 1.03, "CCSD(T) on a cluster": 0.91, "HSE06-D3(BJ)": 1.03, "rev-vdW-DF2": 1.02, "RPBE": 0.95, "ωB97M-V on a cluster": 0.91}], "agreement": {"margin": 0.03, "all methods but CCSD(T) on a cluster and RPBE and ωB97M-V on a cluster": {"on_each_member's_sign": {"agree": 3, "disagree": 0}, "on_each_pair's_order": {"agree": 2, "disagree": 1}}, "all methods": {"on_each_member's_sign": {"agree": 3, "disagree": 0}, "on_each_pair's_order": {"agree": 0, "disagree": 3}}, "HSE06-D3(BJ) against r²SCAN+rVV10": {"on_each_member's_sign": {"agree": 3, "disagree": 0}, "on_each_pair's_order": {"agree": 2, "disagree": 0, "too_close_to_tell": 1}, "mean_difference": 0.05, "mean_absolute_difference_as_percent_of_the_mean_size": 5.3, "mean_absolute_difference_in_changes_between_members_as_percent_of_their_mean_size": 61.1}, "rev-vdW-DF2 against r²SCAN+rVV10": {"on_each_member's_sign": {"agree": 3, "disagree": 0}, "on_each_pair's_order": {"agree": 2, "disagree": 1}, "mean_difference": 0.03, "mean_absolute_difference_as_percent_of_the_mean_size": 3.9, "mean_absolute_difference_in_changes_between_members_as_percent_of_their_mean_size": 61.1}, "CCSD(T) on a cluster against r²SCAN+rVV10": {"on_each_member's_sign": {"agree": 3, "disagree": 0}, "on_each_pair's_order": {"agree": 0, "disagree": 2, "too_close_to_tell": 1}, "mean_difference": 0.02, "mean_absolute_difference_as_percent_of_the_mean_size": 14.8, "mean_absolute_difference_in_changes_between_members_as_percent_of_their_mean_size": 200.0}, "RPBE against r²SCAN+rVV10": {"on_each_member's_sign": {"agree": 3, "disagree": 0}, "on_each_pair's_order": {"agree": 1, "disagree": 2}, "mean_difference": 0.0767, "mean_absolute_difference_as_percent_of_the_mean_size": 13.7, "mean_absolute_difference_in_changes_between_members_as_percent_of_their_mean_size": 138.9}, "ωB97M-V on a cluster against r²SCAN+rVV10": {"on_each_member's_sign": {"agree": 3, "disagree": 0}, "on_each_pair's_order": {"agree": 0, "disagree": 2, "too_close_to_tell": 1}, "mean_difference": -0.0267, "mean_absolute_difference_as_percent_of_the_mean_size": 9.9, "mean_absolute_difference_in_changes_between_members_as_percent_of_their_mean_size": 122.2}}}, {"quantity": "the saddle's energy from the gas, in eV", "methods_and_checks": ["Plane-wave PAW DFT on slabs in VASP 6.6.1, with no zero-point terms. A learned potential proposed the structures, r²SCAN+rVV10 converged them, and any other method is a single point on those. Where 17 saddles from the same search were set against experiments, mostly for small molecules on silicon and metals, r²SCAN+rVV10's energy from the gas was off by 0.38 eV on average (70% of their mean size), and too low in 16. Against seven measured activation energies of eliminations from silanes, halodisilanes and germanes in the gas, r²SCAN+rVV10 with zero-point terms was off by 0.18 eV on average (8%), and missed our mark on the changes between like reactions (0.28 eV off, or about 100% of their mean size). On those molecules ωB97M-V (7%) and CCSD(T) (5%) met our marks. The highest step of one atom's removal didn't predict the measured activation energies of eight whole etches of Si and SiO₂, and missed our mark. Three of those, all by halogens or their atoms, had a stage for which no path to a stable product was found, and the other five were off by 0.8 eV on average (about 80%). These checks, and any counts of repeated searches, are from calculations in our DFT code, another code. The quickest 26 of 28 steps that were searched afresh in both codes had the same sort of outcome, though in one a search found only a part of the path. Their r²SCAN+rVV10 barriers and other energies differed by a mean 0.018 eV (under 2%), and by at most 0.05 eV but for two reaction energies (0.13 and 0.28 eV), whose searches probably found different products. The other 2 weren't compared. RPBE has no dispersion term, so can put a state that dispersion binds, as it does a large adsorbed molecule, far too high. The methods' agreement is therefore also counted without it. A value “on a cluster” is a hybrid's on the slab, corrected to the named method on a cluster that is cut from it, and so isn't independent of that hybrid's."], "members": [{"member": "α-cristobalite SiO₂(101) with 4.9 Si–H per nm²; site 1; (*O)₃SiH; bond to *O (a back bond)", "r²SCAN+rVV10": 0.07, "CCSD(T) on a cluster": 0.51, "HSE06-D3(BJ)": 0.29, "rev-vdW-DF2": 0.11, "RPBE": 0.76, "ωB97M-V on a cluster": 0.32}, {"member": "β-Si₃N₄(0001) with 6.0 Si–H and 6.0 NH per nm²; site 1; (*N)₂(*NH)SiH; bond to *N (a back bond)", "note": "Its own record lists a doubt.", "r²SCAN+rVV10": -0.21, "CCSD(T) on a cluster": 0.08, "HSE06-D3(BJ)": -0.04, "rev-vdW-DF2": -0.15, "RPBE": 0.44, "ωB97M-V on a cluster": -0.05}, {"member": "β-Si₃N₄(0001) with 6.0 Si–H and 6.0 NH per nm²; site 1; (*N)₂(*NH)SiH; bond to *NH (a back bond)", "note": "Its own record lists a doubt. The bond may stay as a dative one, so this is an addition across it.", "r²SCAN+rVV10": -0.48, "CCSD(T) on a cluster": -0.11, "HSE06-D3(BJ)": -0.29, "rev-vdW-DF2": -0.43, "RPBE": 0.27, "ωB97M-V on a cluster": -0.29}], "agreement": {"margin": 0.03, "all methods but CCSD(T) on a cluster and RPBE and ωB97M-V on a cluster": {"on_each_member's_sign": {"agree": 3, "disagree": 0}, "on_each_pair's_order": {"agree": 3, "disagree": 0}}, "all methods": {"on_each_member's_sign": {"agree": 1, "disagree": 2}, "on_each_pair's_order": {"agree": 3, "disagree": 0}}, "HSE06-D3(BJ) against r²SCAN+rVV10": {"on_each_member's_sign": {"agree": 3, "disagree": 0}, "on_each_pair's_order": {"agree": 3, "disagree": 0}, "mean_difference": 0.193, "mean_absolute_difference_as_percent_of_the_mean_size": 76.3, "mean_absolute_difference_in_changes_between_members_as_percent_of_their_mean_size": 9.1}, "rev-vdW-DF2 against r²SCAN+rVV10": {"on_each_member's_sign": {"agree": 3, "disagree": 0}, "on_each_pair's_order": {"agree": 3, "disagree": 0}, "mean_difference": 0.05, "mean_absolute_difference_as_percent_of_the_mean_size": 19.7, "mean_absolute_difference_in_changes_between_members_as_percent_of_their_mean_size": 3.6}, "CCSD(T) on a cluster against r²SCAN+rVV10": {"on_each_member's_sign": {"agree": 2, "disagree": 1}, "on_each_pair's_order": {"agree": 3, "disagree": 0}, "mean_difference": 0.367, "mean_absolute_difference_as_percent_of_the_mean_size": 144.7, "mean_absolute_difference_in_changes_between_members_as_percent_of_their_mean_size": 27.3}, "RPBE against r²SCAN+rVV10": {"on_each_member's_sign": {"agree": 1, "disagree": 2}, "on_each_pair's_order": {"agree": 3, "disagree": 0}, "mean_difference": 0.697, "mean_absolute_difference_as_percent_of_the_mean_size": 275.0, "mean_absolute_difference_in_changes_between_members_as_percent_of_their_mean_size": 18.2}, "ωB97M-V on a cluster against r²SCAN+rVV10": {"on_each_member's_sign": {"agree": 3, "disagree": 0}, "on_each_pair's_order": {"agree": 3, "disagree": 0}, "mean_difference": 0.2, "mean_absolute_difference_as_percent_of_the_mean_size": 78.9, "mean_absolute_difference_in_changes_between_members_as_percent_of_their_mean_size": 16.4}}}, {"quantity": "the adsorption energy, in eV", "methods_and_checks": ["Plane-wave PAW DFT on slabs in VASP 6.6.1, with no zero-point terms. A learned potential proposed the structures, r²SCAN+rVV10 converged them, and any other method is a single point on those. Where 17 saddles from the same search were set against experiments, mostly for small molecules on silicon and metals, r²SCAN+rVV10's energy from the gas was off by 0.38 eV on average (70% of their mean size), and too low in 16. Against seven measured activation energies of eliminations from silanes, halodisilanes and germanes in the gas, r²SCAN+rVV10 with zero-point terms was off by 0.18 eV on average (8%), and missed our mark on the changes between like reactions (0.28 eV off, or about 100% of their mean size). On those molecules ωB97M-V (7%) and CCSD(T) (5%) met our marks. The highest step of one atom's removal didn't predict the measured activation energies of eight whole etches of Si and SiO₂, and missed our mark. Three of those, all by halogens or their atoms, had a stage for which no path to a stable product was found, and the other five were off by 0.8 eV on average (about 80%). These checks, and any counts of repeated searches, are from calculations in our DFT code, another code. The quickest 26 of 28 steps that were searched afresh in both codes had the same sort of outcome, though in one a search found only a part of the path. Their r²SCAN+rVV10 barriers and other energies differed by a mean 0.018 eV (under 2%), and by at most 0.05 eV but for two reaction energies (0.13 and 0.28 eV), whose searches probably found different products. The other 2 weren't compared. RPBE has no dispersion term, so can put a state that dispersion binds, as it does a large adsorbed molecule, far too high. The methods' agreement is therefore also counted without it. A value “on a cluster” is a hybrid's on the slab, corrected to the named method on a cluster that is cut from it, and so isn't independent of that hybrid's."], "members": [{"member": "α-cristobalite SiO₂(101) with 4.9 Si–H per nm²; site 1; (*O)₃SiH; bond to *O (a back bond)", "r²SCAN+rVV10": -0.78, "CCSD(T) on a cluster": -0.58, "HSE06-D3(BJ)": -0.67, "rev-vdW-DF2": -0.7, "RPBE": -0.26, "ωB97M-V on a cluster": -0.63}, {"member": "β-Si₃N₄(0001) with 6.0 Si–H and 6.0 NH per nm²; site 1; (*N)₂(*NH)SiH; bond to *N (a back bond)", "note": "Its own record lists a doubt.", "r²SCAN+rVV10": -1.05, "CCSD(T) on a cluster": -0.82, "HSE06-D3(BJ)": -0.95, "rev-vdW-DF2": -0.98, "RPBE": -0.52, "ωB97M-V on a cluster": -0.9}, {"member": "β-Si₃N₄(0001) with 6.0 Si–H and 6.0 NH per nm²; site 1; (*N)₂(*NH)SiH; bond to *NH (a back bond)", "note": "Its own record lists a doubt. The bond may stay as a dative one, so this is an addition across it.", "r²SCAN+rVV10": -1.05, "CCSD(T) on a cluster": -0.8, "HSE06-D3(BJ)": -0.95, "rev-vdW-DF2": -0.98, "RPBE": -0.53, "ωB97M-V on a cluster": -0.86}], "agreement": {"margin": 0.03, "all methods but CCSD(T) on a cluster and RPBE and ωB97M-V on a cluster": {"on_each_member's_sign": {"agree": 3, "disagree": 0}, "on_each_pair's_order": {"agree": 2, "disagree": 0, "too_close_to_tell": 1}}, "all methods": {"on_each_member's_sign": {"agree": 3, "disagree": 0}, "on_each_pair's_order": {"agree": 2, "disagree": 0, "too_close_to_tell": 1}}, "HSE06-D3(BJ) against r²SCAN+rVV10": {"on_each_member's_sign": {"agree": 3, "disagree": 0}, "on_each_pair's_order": {"agree": 2, "disagree": 0, "too_close_to_tell": 1}, "mean_difference": 0.103, "mean_absolute_difference_as_percent_of_the_mean_size": 10.8, "mean_absolute_difference_in_changes_between_members_as_percent_of_their_mean_size": 3.7}, "rev-vdW-DF2 against r²SCAN+rVV10": {"on_each_member's_sign": {"agree": 3, "disagree": 0}, "on_each_pair's_order": {"agree": 2, "disagree": 0, "too_close_to_tell": 1}, "mean_difference": 0.0733, "mean_absolute_difference_as_percent_of_the_mean_size": 7.6, "mean_absolute_difference_in_changes_between_members_as_percent_of_their_mean_size": 3.7}, "CCSD(T) on a cluster against r²SCAN+rVV10": {"on_each_member's_sign": {"agree": 3, "disagree": 0}, "on_each_pair's_order": {"agree": 2, "disagree": 0, "too_close_to_tell": 1}, "mean_difference": 0.227, "mean_absolute_difference_as_percent_of_the_mean_size": 23.6, "mean_absolute_difference_in_changes_between_members_as_percent_of_their_mean_size": 18.5}, "RPBE against r²SCAN+rVV10": {"on_each_member's_sign": {"agree": 3, "disagree": 0}, "on_each_pair's_order": {"agree": 2, "disagree": 0, "too_close_to_tell": 1}, "mean_difference": 0.523, "mean_absolute_difference_as_percent_of_the_mean_size": 54.5, "mean_absolute_difference_in_changes_between_members_as_percent_of_their_mean_size": 3.7}, "ωB97M-V on a cluster against r²SCAN+rVV10": {"on_each_member's_sign": {"agree": 3, "disagree": 0}, "on_each_pair's_order": {"agree": 2, "disagree": 0, "too_close_to_tell": 1}, "mean_difference": 0.163, "mean_absolute_difference_as_percent_of_the_mean_size": 17.0, "mean_absolute_difference_in_changes_between_members_as_percent_of_their_mean_size": 14.8}}}, {"quantity": "the reaction energy, in eV", "methods_and_checks": ["Plane-wave PAW DFT on slabs in VASP 6.6.1, with no zero-point terms. A learned potential proposed the structures, r²SCAN+rVV10 converged them, and any other method is a single point on those. Where 17 saddles from the same search were set against experiments, mostly for small molecules on silicon and metals, r²SCAN+rVV10's energy from the gas was off by 0.38 eV on average (70% of their mean size), and too low in 16. Against seven measured activation energies of eliminations from silanes, halodisilanes and germanes in the gas, r²SCAN+rVV10 with zero-point terms was off by 0.18 eV on average (8%), and missed our mark on the changes between like reactions (0.28 eV off, or about 100% of their mean size). On those molecules ωB97M-V (7%) and CCSD(T) (5%) met our marks. The highest step of one atom's removal didn't predict the measured activation energies of eight whole etches of Si and SiO₂, and missed our mark. Three of those, all by halogens or their atoms, had a stage for which no path to a stable product was found, and the other five were off by 0.8 eV on average (about 80%). These checks, and any counts of repeated searches, are from calculations in our DFT code, another code. The quickest 26 of 28 steps that were searched afresh in both codes had the same sort of outcome, though in one a search found only a part of the path. Their r²SCAN+rVV10 barriers and other energies differed by a mean 0.018 eV (under 2%), and by at most 0.05 eV but for two reaction energies (0.13 and 0.28 eV), whose searches probably found different products. The other 2 weren't compared. RPBE has no dispersion term, so can put a state that dispersion binds, as it does a large adsorbed molecule, far too high. The methods' agreement is therefore also counted without it. A value “on a cluster” is a hybrid's on the slab, corrected to the named method on a cluster that is cut from it, and so isn't independent of that hybrid's."], "members": [{"member": "α-cristobalite SiO₂(101) with 4.9 Si–H per nm²; site 1; (*O)₃SiH; bond to *O (a back bond)", "note": "It's to the lowest product found, which is at another bond or site than the path. The path's own is +0.02 eV in r²SCAN+rVV10.", "r²SCAN+rVV10": -0.46, "HSE06-D3(BJ)": -0.32, "rev-vdW-DF2": -0.38, "RPBE": -0.11}, {"member": "β-Si₃N₄(0001) with 6.0 Si–H and 6.0 NH per nm²; site 1; (*N)₂(*NH)SiH; bond to *N (a back bond)", "note": "Its own record lists a doubt. It's to the lowest product found, which is at another bond or site than the path. The path's own is -0.09 eV in r²SCAN+rVV10.", "r²SCAN+rVV10": -0.52, "HSE06-D3(BJ)": -0.34, "rev-vdW-DF2": -0.39, "RPBE": -0.15}, {"member": "β-Si₃N₄(0001) with 6.0 Si–H and 6.0 NH per nm²; site 1; (*N)₂(*NH)SiH; bond to *NH (a back bond)", "note": "Its own record lists a doubt. The bond may stay as a dative one, so this is an addition across it.", "r²SCAN+rVV10": -0.01, "CCSD(T) on a cluster": 0.11, "HSE06-D3(BJ)": 0.08, "rev-vdW-DF2": 0.04, "RPBE": 0.42, "ωB97M-V on a cluster": 0.05}], "agreement": {"margin": 0.03, "all methods but RPBE and CCSD(T) on a cluster and ωB97M-V on a cluster": {"on_each_member's_sign": {"agree": 2, "disagree": 0, "too_close_to_tell": 1}, "on_each_pair's_order": {"agree": 2, "disagree": 0, "too_close_to_tell": 1}}, "all methods": {"on_each_member's_sign": {"agree": 2, "disagree": 0, "too_close_to_tell": 1}, "on_each_pair's_order": {"agree": 2, "disagree": 0, "too_close_to_tell": 1}}, "HSE06-D3(BJ) against r²SCAN+rVV10": {"on_each_member's_sign": {"agree": 2, "disagree": 0, "too_close_to_tell": 1}, "on_each_pair's_order": {"agree": 2, "disagree": 0, "too_close_to_tell": 1}, "mean_difference": 0.137, "mean_absolute_difference_as_percent_of_the_mean_size": 41.4, "mean_absolute_difference_in_changes_between_members_as_percent_of_their_mean_size": 17.6}, "rev-vdW-DF2 against r²SCAN+rVV10": {"on_each_member's_sign": {"agree": 2, "disagree": 0, "too_close_to_tell": 1}, "on_each_pair's_order": {"agree": 2, "disagree": 0, "too_close_to_tell": 1}, "mean_difference": 0.0867, "mean_absolute_difference_as_percent_of_the_mean_size": 26.3, "mean_absolute_difference_in_changes_between_members_as_percent_of_their_mean_size": 15.7}, "RPBE against r²SCAN+rVV10": {"on_each_member's_sign": {"agree": 2, "disagree": 0, "too_close_to_tell": 1}, "on_each_pair's_order": {"agree": 3, "disagree": 0}, "mean_difference": 0.383, "mean_absolute_difference_as_percent_of_the_mean_size": 116.2, "mean_absolute_difference_in_changes_between_members_as_percent_of_their_mean_size": 15.7}}}]}